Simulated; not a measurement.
{"material": "amorphous Ti₄₉B₃₁Ta₂₀", "nominal_atomic_percent": {"B": 31.0, "Ta": 20.0, "Ti": 49.0}, "how_its_cells_were_made": "The learned potential PET-MAD-S 1.6 cooled 6 melts of about 100 atoms (starting temperature 3900 to 4500 K) at 110 to 120 K/ps, with its pressure corrected to DFT's, to 45% of their starting temperature, and then to 300 K in a few ps. VASP, in r²SCAN at one k-point, without spin, then relaxed each glass's atoms and volume at 0 K. So fast a quench leaves more disorder than a real glass has, and the composition may really crystallise or unmix.", "cells": 6, "density": {"method": "The volume that VASP's r²SCAN gave after the learned potential's quench.", "known_error": "Against 31 measured amorphous metals it was 3% high on average, and its root-mean-square error in a change was 9%.", "g_per_cm3": 7.55}, "resistivity": {"method": "Calculated by the Kubo–Greenwood formula, in r²SCAN without spin, by our plane-wave PAW DFT code, at 500 eV on a shifted 3×3×3 mesh. The formula's delta function is broadened to a half-width of 0.1 eV at 1/e of its height. The cells' conductivities are averaged over the axes and then over the cells. The structure is VASP's relaxed one, with no thermal motion, so the temperature enters only by the Fermi function. Spin–orbit coupling, localisation beyond the cell, and a real sample's impurities, voids and surfaces are left out.", "known_error": "It narrowly missed our bar on 93 measured amorphous metals with under 40% of Mn, Fe and Co. It was about 10% low on average, and the root-mean-square error of the logarithm was 26% (32% among films), against 53% for one constant. By a split made afterwards, the 71 that are based on transition metals give 21% against 28%, with 83% of clearly different pairs in the right order, where our bar is 85%. All ten that measure over 300 µΩ cm came out at 0.4 to 0.7 of that. Only one of the 93 held nitrogen, and none was a boride or phosphide of an early transition metal.", "numerical_tests": "In tests on other cells, a 4×4×4 mesh moved seven resistivities by −2 to +7%. In PBEsol, 200 atoms moved three glasses' by about 1%, and raised a better conductor's by 19%. Our own sum on VASP's matrix elements agreed within 3% in three cells, in r²SCAN and PBEsol.", "cautions": ["Some of these results are doubtful; see the notes after them."], "at_300_k_microohm_cm": 202.0, "its_standard_error_over_the_cells": 5.0, "by_cell_microohm_cm": {"1": 225.0, "2": 202.0, "3": 194.0, "4": 186.0, "5": 201.0, "6": 206.0}, "at_other_broadenings_microohm_cm": {"0.05 eV": 213.0, "0.2 eV": 194.0, "0.4 eV": 184.0}, "notes_on_the_results": {"cautions": ["In cells 1, 3, 5 and 6, the program found no broadening at which the conductivity is level at 300 K.", "The ten checked alloys that were calculated at over 200 µΩ cm came out at 0.5 to 1.4 of their measured values, and mostly too low."]}}, "thermal_conductivity": {"method": "The electrons' part is from the same Kubo–Greenwood sums, in r²SCAN without spin, by our plane-wave PAW DFT code. The vibrations' part is by the harmonic theory of Allen and Feldman, in r²SCAN without spin, by our plane-wave PAW DFT code. That relaxed the atoms of cells 1 and 2 again, and found the force constants by perturbation theory, at 500 eV and Γ with the levels smeared by 0.2 eV. They were interpolated to 4×4×4 wavevectors, and the theory's delta function was given a standard deviation of 0.77 to 0.79 meV. The structure is frozen at every temperature. Anharmonicity and the long free paths of sound waves are left out.", "known_error": "It failed our check on 17 totals from laboratories, with a root-mean-square error of the logarithm of 44%, against 42% for a guess from one resistivity for all. Without one paper's three Fe–Sn films, whose values are indirect, those are 27 and 39%. By a split made afterwards, the seven non-magnetic ones, all bulk glasses of Zr or Pd, give 9 and 15%, but are too few to judge by. The electrons' part has the resistivity's error. In five non-magnetic glasses the vibrations' part was 0.4 to 0.8 of what the measured total leaves after the Wiedemann–Franz law. Only room temperature was compared.", "cautions": ["Some of these results are doubtful; see the notes after them."], "total_at_300_k_w_per_m_k": 4.23, "electrons_part_at_300_k_w_per_m_k": 3.69, "their_lorenz_number_v2_per_k2": 2.48e-08, "vibrations_part_at_300_k_w_per_m_k": 0.54, "total_by_temperature_w_per_m_k": {"100 K": 1.6, "150 K": 2.29, "200 K": 2.95, "250 K": 3.59, "300 K": 4.23, "400 K": 5.52, "500 K": 6.81, "600 K": 8.11}, "notes_on_the_results": {"cautions": ["In cell 1, some interpolated modes away from Γ are imaginary, and are left out."]}}, "thermopower": {"method": "The same Kubo–Greenwood sums, in r²SCAN without spin, by our plane-wave PAW DFT code.", "known_error": "It isn't converged in the mesh or the broadening, and halving or doubling that flipped its sign in about a third of 270 alloys. In three papers' nine glasses, eight of them based on Ca or Ga, its sign was right, and its root-mean-square error was 4 µV/K, against 6 for guessing zero. It didn't follow their changes with composition.", "at_300_k_microvolt_per_k": 0.3, "its_standard_error_over_the_cells": 0.7, "at_other_broadenings_microvolt_per_k": {"0.05 eV": 0.2, "0.2 eV": 0.0}}, "density_of_states": {"method": "Our sums over the same levels, in r²SCAN without spin, by our plane-wave PAW DFT code, each broadened by exp(−x²/s²) with s = 0.15 eV, and counting both spins.", "known_error": "It wasn't checked against measurements. A measured Sommerfeld coefficient is larger than the bare one, by the electrons' coupling to vibrations and spins.", "at_the_fermi_level_per_ev_and_atom": 0.74, "bare_sommerfeld_coefficient_mj_per_k2_and_mole_of_atoms": 1.7, "by_depth_below_the_fermi_level_per_ev_and_atom": {"0.5 eV": 0.86, "1 eV": 0.93, "1.5 eV": 0.87, "2 eV": 0.78, "2.5 eV": 0.68, "3 eV": 0.55, "3.5 eV": 0.44, "4 eV": 0.38, "4.5 eV": 0.31, "5 eV": 0.24, "5.5 eV": 0.15, "6 eV": 0.18, "6.5 eV": 0.12, "7 eV": 0.06, "7.5 eV": 0.17, "8 eV": 0.13}}, "thermodynamics": {"method": "Our harmonic sums over the modes of cells 1 and 2, in r²SCAN without spin, by our plane-wave PAW DFT code, at constant volume and with no part for electrons or spins.", "known_error": "They weren't checked against measurements. They leave out anharmonicity, expansion, the glass transition and the configurational entropy.", "heat_capacity_j_per_g_k": {"100 K": 0.166, "150 K": 0.232, "200 K": 0.276, "250 K": 0.306, "300 K": 0.327, "400 K": 0.352, "500 K": 0.366, "600 K": 0.374}, "vibrational_entropy_at_300_k_j_per_k_and_mole_of_atoms": 24.5, "zero_point_energy_mev_per_atom": 54.5}, "run_times": ["r²SCAN ground state and Kubo–Greenwood sums in our DFT code, 6 runs (98 to 102 atoms): 162 to 200 s each on 16 vCPUs (AMD EPYC).", "r²SCAN relaxation, perturbation theory and Allen–Feldman sums in our DFT code, 2 runs (98 to 102 atoms): 463 to 480 s each on 16 vCPUs (AMD EPYC)."]}